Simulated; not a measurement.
{"material": "amorphous SiO₂/largely crystalline HfO₂ with an oxide layer of 50% Y and 50% Zr", "family": "dipole layers between amorphous silica and largely crystalline hafnia", "design": {"dopant": "Y", "codopant": "Zr", "share": 50}, "added_cations_1e14_per_cm2": {"Y": 3.63, "Zr": 3.63}, "method": "Learned potentials made this structure. NEP89 quenched the two films, and PET-MAD relaxed them, and then, with every mass set to 25 u, melted the middle of the stack at 5000 K, held it at 3200 K for 4.5 ps, cooled it to 1400 K in 9 ps and then to 100 K, and relaxed it. r²SCAN at 500 eV (PAW, Γ point, dipole correction) then relaxed it for up to 12 steps, towards 0.12 eV/Å. Atoms tagged 0 stayed where the potentials put them, and those tagged 2 moved as one body. The undoped stacks' and crystalline oxides' values were calculated beforehand in the DFT code, with the same PAW files. A threshold shift is the vacuum step of a blank, which is the same stack with a layer of HfO₂, less this stack's.", "check_against_measurements": "This method missed its check: for six elements, differences between mean shifts were 0.32 V off, where 0.25 was allowed and predicting no change gives 0.44. That supports a large change's direction, and not its size. The other quantities are unchecked. Measured with Y alone, in other stacks: −0.14 V for 0.1 nm of its oxide, and −0.22 V for 0.7 nm (Zheng et al., IEEE Transactions on Electron Devices, 2022). No measured shift was compared for Zr.", "limits": "There is no silicon channel, gate metal or fixed charge, and the layer was put at the interface by hand. The potentials have no explicit long-range electrostatics. PET-MAD's energies favour large dipoles more than r²SCAN's do, so it probably exaggerates differences between layers. The slab's free faces can set its gap. The melt's height is fixed by an assumed volume for each oxide, which the added thickness mostly repeats.", "note": "This is one small glass. Its step scatters from glass to glass by 0.6 to 1.2 V, depending on the layer, so only the mean of many is a prediction. A state's shares are as the DFT code divides it among the atoms, and another division would give other shares.", "zero_of_the_shifts": "The blank only adds HfO₂ to HfO₂, which should shift nothing, yet its vacuum step lies 0.26 ± 0.05 V from that of the stack with no layer, for an unknown cause. So the zero of these shifts is unsure by about that much, and those from the blank were mostly more negative than the measured ones.", "threshold_shift_of_all_cells_V": {"mean": -0.286, "standard_error": 0.068, "cells": 128, "mean_from_the_stack_with_no_layer": -0.021}, "r2SCAN": {"vacuum_step_hafnia_less_silica_eV": -0.825, "slab_gap_eV": 4.24, "highest_filled_state_shares": {"O": 0.95, "Si": 0.0, "Hf": 0.03, "Y": 0.0, "Zr": 0.02}, "lowest_empty_state_shares": {"O": 0.4, "Si": 0.0, "Hf": 0.42, "Y": 0.01, "Zr": 0.17}, "threshold_shift_V": -0.202, "largest_force_left_eV_per_angstrom": 0.4, "dopants": {"Y": {"effective_coordination_number": 5.5, "oxygen_bond_angstrom": 2.288, "share_of_its_oxygens_on_Si": 0.32, "share_of_its_oxygens_on_Hf": 0.58}, "Zr": {"effective_coordination_number": 5.33, "oxygen_bond_angstrom": 2.086, "share_of_its_oxygens_on_Si": 0.39, "share_of_its_oxygens_on_Hf": 0.39}}, "Si_O_Si_bridges": 43, "oxygens_on_one_Si": 10, "O_O_bonds": 0}, "structure_from_the_learned_potentials": {"cell_angstrom": [10.5, 10.5, 29.0], "elements": "O Si O Si O O O O O O Si O Si O O O O Si O Si O O O Si O O Si O O O O Si Si Si O O Si O Si O O O O O O O Si Si Si O Si O Si Si O Si O O O O Si O Si Si O O O O O O Si O O Hf O O O O O O O Hf O O Hf O O Hf Hf Hf Hf O O O O O Hf O O O O O Hf O Hf Hf Hf O Hf O Hf Hf O O O Hf O Hf Hf O O O O Hf O O O O O O Hf O O Hf O O Hf O O Hf Hf O O O Y O O O O O O Zr Zr O Zr O O O Y O O Y O Zr O Y", "tags": "1000110001011011010110111001100111110001110011100010011110000100000001001121121222111222111222112121122121211221121121122122122221122211211222111111111111111111111111", "positions_angstrom": [[1.02, 2.555, 10.548], [8.499, 0.38, 6.396], [6.005, 5.307, 7.989], [9.253, 5.872, 6.931], [5.127, 1.549, 12.435], [6.971, 4.003, 9.923], [2.183, 1.842, 8.177], [8.112, 10.235, 7.84], [0.698, 2.908, 6.257], [6.241, 9.13, 9.558], [9.8, 2.844, 7.104], [8.286, 6.215, 10.672], [0.941, 1.587, 9.266], [5.594, 0.103, 7.37], [4.332, 4.268, 12.599], [6.51, 0.938, 9.84], [1.512, 9.627, 7.846], [5.97, 10.207, 10.819], [10.091, 1.973, 8.44], [9.578, 6.718, 9.781], [4.412, 4.112, 9.825], [7.318, 10.379, 5.384], [2.51, 1.524, 12.425], [4.256, 5.025, 11.18], [3.777, 9.872, 13.558], [7.854, 5.862, 6.099], [1.434, 7.113, 6.082], [0.996, 8.054, 14.57], [2.337, 8.47, 9.85], [1.994, 0.681, 5.817], [9.397, 4.352, 7.47], [0.943, 9.128, 10.485], [0.297, 8.099, 13.126], [1.276, 2.58, 12.15], [9.239, 8.458, 13.393], [0.592, 6.626, 12.468], [5.011, 2.874, 6.182], [5.503, 6.865, 5.881], [4.252, 7.87, 5.889], [6.65, 9.632, 12.176], [0.314, 5.661, 10.135], [0.776, 0.146, 9.986], [9.069, 6.907, 8.195], [4.816, 9.271, 5.173], [10.14, 8.208, 10.13], [2.882, 5.917, 11.069], [7.124, 5.149, 11.102], [2.5, 8.381, 8.238], [2.096, 2.129, 6.573], [8.59, 2.023, 6.374], [1.299, 5.584, 11.465], [5.71, 4.23, 5.6], [5.738, 3.947, 8.865], [9.226, 1.862, 14.004], [7.227, 4.35, 12.486], [3.836, 0.561, 12.453], [1.483, 4.194, 12.306], [1.685, 7.072, 7.702], [0.053, 6.23, 5.964], [9.991, 10.393, 6.09], [1.025, 9.971, 6.316], [5.634, 6.029, 11.203], [6.66, 10.376, 8.552], [6.28, 5.552, 6.388], [3.852, 8.416, 7.356], [5.303, 1.534, 5.3], [3.381, 3.003, 6.147], [5.571, 2.79, 7.726], [1.128, 8.597, 5.487], [0.086, 2.255, 13.196], [5.718, 0.02, 5.747], [2.946, 6.941, 5.396], [4.898, 2.752, 19.919], [8.226, 9.723, 18.116], [6.498, 9.315, 22.007], [3.211, 5.291, 18.201], [4.877, 0.178, 20.11], [6.496, 4.069, 22.008], [4.692, 7.944, 16.825], [8.249, 3.742, 23.819], [8.248, 8.994, 23.82], [4.746, 5.183, 22.302], [8.313, 5.949, 16.256], [1.145, 0.366, 20.23], [10.061, 1.867, 19.568], [9.997, 9.317, 22.004], [1.255, 1.3, 23.767], [8.247, 10.432, 22.294], [4.87, 4.13, 18.44], [3.095, 1.505, 19.612], [8.184, 3.988, 16.734], [10.0, 1.342, 21.812], [4.749, 1.3, 23.766], [2.994, 4.07, 22.009], [6.53, 0.85, 14.899], [1.397, 7.881, 19.777], [4.749, 10.43, 22.294], [6.784, 8.294, 18.458], [1.245, 3.74, 23.827], [4.49, 7.887, 19.59], [8.042, 1.513, 12.924], [6.498, 6.593, 21.817], [2.997, 7.846, 23.398], [8.277, 5.933, 20.053], [2.997, 2.594, 23.394], [6.46, 7.09, 16.226], [9.998, 2.596, 23.395], [9.638, 8.305, 18.567], [1.008, 9.502, 18.661], [1.243, 8.994, 23.821], [1.247, 5.181, 22.301], [10.184, 6.554, 19.599], [5.58, 5.515, 15.504], [3.0, 1.347, 21.806], [8.241, 2.657, 19.851], [2.97, 6.562, 19.742], [4.743, 3.74, 23.822], [6.392, 6.737, 19.697], [4.813, 9.444, 18.249], [10.0, 4.066, 22.008], [8.24, 1.304, 23.764], [0.212, 5.971, 17.757], [1.254, 6.553, 23.77], [1.246, 10.433, 22.293], [5.01, 3.021, 14.905], [3.002, 6.596, 21.814], [2.996, 9.321, 22.012], [9.997, 6.592, 21.817], [8.249, 6.552, 23.772], [1.416, 2.671, 19.259], [6.603, 1.566, 19.751], [6.496, 1.343, 21.808], [4.749, 8.99, 23.82], [6.498, 7.844, 23.399], [4.22, 10.423, 16.448], [8.068, 0.017, 20.078], [9.998, 7.849, 23.396], [4.803, 5.395, 20.202], [1.243, 5.357, 20.206], [6.495, 2.595, 23.392], [8.249, 5.182, 22.299], [4.748, 6.55, 23.776], [1.428, 8.676, 16.943], [6.421, 0.397, 17.943], [5.052, 8.048, 12.752], [3.722, 2.526, 17.716], [3.719, 6.957, 14.038], [4.328, 10.144, 11.116], [8.534, 3.07, 14.958], [9.964, 0.406, 18.164], [1.049, 9.15, 12.102], [6.385, 2.677, 13.401], [7.806, 9.806, 14.115], [2.336, 4.497, 15.565], [5.292, 1.557, 16.298], [6.281, 5.625, 18.063], [9.734, 3.306, 17.696], [8.212, 8.898, 16.214], [1.436, 4.132, 17.495], [9.37, 0.476, 14.807], [6.476, 3.024, 17.483], [10.086, 7.516, 16.242], [2.917, 10.272, 18.579], [3.905, 4.956, 14.556], [6.415, 8.157, 14.442], [3.043, 8.705, 15.395]]}, "structure_after_r2SCAN": {"cell_angstrom": [10.5, 10.5, 29.0], "elements": "O Si O Si O O O O O O Si O Si O O O O Si O Si O O O Si O O Si O O O O Si Si Si O O Si O Si O O O O O O O Si Si Si O Si O Si Si O Si O O O O Si O Si Si O O O O O O Si O O Hf O O O O O O O Hf O O Hf O O Hf Hf Hf Hf O O O O O Hf O O O O O Hf O Hf Hf Hf O Hf O Hf Hf O O O Hf O Hf Hf O O O O Hf O O O O O O Hf O O Hf O O Hf O O Hf Hf O O O Y O O O O O O Zr Zr O Zr O O O Y O O Y O Zr O Y", "tags": "1000110001011011010110111001100111110001110011100010011110000100000001001121121222111222111222112121122121211221121121122122122221122211211222111111111111111111111111", "positions_angstrom": [[1.078, 2.59, 10.529], [8.499, 0.38, 6.396], [6.005, 5.307, 7.989], [9.253, 5.872, 6.931], [5.493, 1.573, 12.086], [6.982, 4.028, 9.918], [2.183, 1.842, 8.177], [8.112, 10.235, 7.84], [0.698, 2.908, 6.257], [6.322, 9.261, 9.684], [9.8, 2.844, 7.104], [8.33, 6.308, 10.634], [0.949, 1.617, 9.26], [5.594, 0.103, 7.37], [4.343, 4.405, 12.474], [6.599, 1.1, 9.693], [1.512, 9.627, 7.846], [6.11, 10.541, 10.854], [10.091, 1.973, 8.44], [9.626, 6.785, 9.75], [4.404, 4.146, 9.776], [7.318, 10.379, 5.384], [2.844, 1.772, 12.263], [4.285, 5.136, 11.071], [4.067, 10.122, 13.484], [7.854, 5.862, 6.099], [1.434, 7.113, 6.082], [1.544, 8.02, 14.444], [2.383, 8.505, 9.841], [1.994, 0.681, 5.817], [9.397, 4.352, 7.47], [1.001, 9.183, 10.463], [0.638, 8.164, 13.128], [1.505, 2.703, 12.084], [9.66, 8.583, 13.674], [0.695, 6.741, 12.335], [5.011, 2.874, 6.182], [5.503, 6.865, 5.881], [4.252, 7.87, 5.889], [6.905, 9.887, 12.122], [0.356, 5.716, 10.043], [0.791, 0.187, 9.972], [9.069, 6.907, 8.195], [4.816, 9.271, 5.173], [10.192, 8.267, 10.118], [2.935, 6.036, 10.898], [7.176, 5.236, 11.021], [2.5, 8.381, 8.238], [2.096, 2.129, 6.573], [8.59, 2.023, 6.374], [1.378, 5.686, 11.338], [5.71, 4.23, 5.6], [5.738, 3.947, 8.865], [9.606, 1.958, 14.004], [7.377, 4.502, 12.43], [4.071, 0.729, 12.318], [1.558, 4.319, 12.184], [1.685, 7.072, 7.702], [0.053, 6.23, 5.964], [9.991, 10.393, 6.09], [1.025, 9.971, 6.316], [5.694, 6.105, 11.076], [6.66, 10.376, 8.552], [6.28, 5.552, 6.388], [3.852, 8.416, 7.356], [5.303, 1.534, 5.3], [3.381, 3.003, 6.147], [5.571, 2.79, 7.726], [1.128, 8.597, 5.487], [0.52, 2.26, 13.277], [5.718, 0.02, 5.747], [2.946, 6.941, 5.396], [5.375, 3.476, 19.526], [8.684, 10.388, 17.856], [7.006, 10.049, 21.709], [3.638, 5.953, 17.864], [5.4, 0.896, 19.824], [7.003, 4.802, 21.71], [5.296, 8.45, 16.678], [8.756, 4.476, 23.521], [8.756, 9.727, 23.522], [5.254, 5.916, 22.004], [8.673, 6.284, 15.826], [1.593, 1.008, 19.934], [10.508, 2.466, 19.299], [10.504, 10.05, 21.706], [1.762, 2.034, 23.469], [8.754, 11.165, 21.996], [5.376, 4.892, 17.977], [3.608, 2.186, 19.31], [8.693, 4.383, 16.444], [10.508, 2.075, 21.515], [5.256, 2.034, 23.468], [3.502, 4.803, 21.711], [6.84, 1.107, 14.662], [1.891, 8.522, 19.389], [5.256, 11.164, 21.997], [7.278, 9.191, 18.684], [1.753, 4.474, 23.529], [4.915, 8.542, 19.36], [8.53, 1.582, 12.813], [7.005, 7.326, 21.519], [3.504, 8.58, 23.1], [8.773, 6.613, 19.82], [3.504, 3.327, 23.096], [6.803, 7.324, 15.93], [10.505, 3.329, 23.097], [10.091, 8.952, 18.248], [1.49, 10.174, 18.332], [1.75, 9.727, 23.523], [1.755, 5.914, 22.003], [10.652, 7.236, 19.314], [5.646, 5.663, 15.784], [3.507, 2.08, 21.509], [8.744, 3.408, 19.583], [3.446, 7.183, 19.451], [5.25, 4.474, 23.524], [6.885, 7.422, 19.476], [5.337, 10.054, 18.095], [10.508, 4.799, 21.71], [8.748, 2.037, 23.466], [0.537, 6.554, 17.468], [1.761, 7.286, 23.473], [1.754, 11.166, 21.996], [5.506, 3.334, 14.579], [3.509, 7.33, 21.516], [3.503, 10.054, 21.714], [10.504, 7.326, 21.519], [8.757, 7.286, 23.474], [1.909, 3.297, 19.0], [7.093, 2.354, 19.433], [7.003, 2.076, 21.51], [5.256, 9.724, 23.522], [7.006, 8.578, 23.101], [4.684, 10.882, 16.252], [8.671, 0.831, 19.754], [10.505, 8.582, 23.098], [5.283, 6.067, 19.866], [1.716, 6.026, 19.893], [7.003, 3.329, 23.094], [8.757, 5.916, 22.001], [5.255, 7.283, 23.478], [1.797, 9.39, 16.568], [6.906, 1.055, 17.658], [5.334, 8.216, 12.451], [4.258, 3.099, 17.356], [4.202, 7.148, 13.891], [4.455, 10.227, 11.041], [8.91, 3.248, 14.784], [10.441, 1.034, 17.842], [1.212, 9.26, 12.062], [6.802, 2.674, 13.176], [8.035, 9.981, 14.05], [2.621, 4.729, 15.304], [5.676, 2.044, 16.152], [6.894, 6.328, 17.833], [10.252, 3.804, 17.425], [8.264, 9.156, 16.1], [1.825, 4.744, 17.306], [9.611, 0.627, 14.912], [7.007, 3.585, 17.275], [10.389, 8.065, 15.984], [3.415, 10.907, 18.362], [4.227, 5.156, 14.413], [6.758, 8.251, 14.111], [3.517, 9.0, 15.293]]}, "run_times": ["melt and quench of 2 cells with the learned potential PET-MAD, 64 runs (166 atoms): 2,063 to 6,118 s each on 4 vCPUs (AMD EPYC, Intel Xeon).", "r²SCAN relaxation, 128 runs (166 atoms): 125 to 1,102 s each on 16 vCPUs (AMD EPYC, Intel Xeon).", "HSE06 single point, 4 runs (166 atoms): 423 to 1,475 s each on 16 vCPUs (AMD EPYC, Intel Xeon)."]}